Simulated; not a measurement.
{"material": "amorphous Mg₀.₆Al₀.₄O₁.₂ on GaN", "family": "amorphous insulators on GaN and silicon carbide", "design": {"channel": "GaN", "host": "Mg", "guest": "Al", "share": 0.4, "nitrogen": 0}, "what": "one cell of amorphous Mg₀.₆Al₀.₄O₁.₂", "formula": "Al24Mg36O72", "method": "Quenched from the melt with the learned potential PET-MAD, which also gave the vibrations, and relaxed with its cell in r²SCAN (our DFT code). The gap with vibrations is from one snapshot, so its difference from the gap at rest is noisy. A gap is at Γ. It passes over one filled level for every 20 anions, and up to as many empty ones that are spread over fewer than ten atoms. The optical permittivity is from r²SCAN in VASP.", "check_against_measurements": {"summary": "Barriers for holes were compared with 18 photoemission values from three groups, mostly of simple oxides on GaN. A change of insulator within one group's values was 0.63 eV off, against 1.03 eV for predicting no change, but among the metal oxides alone it was hardly better than predicting no change. Barriers for electrons failed the same check (1.6 eV off, no better than no change), and oxynitrides, the interface's own dipole and the other properties are unchecked.", "properties": {"barrier for holes": {"bar": "missed, with an error in a change of 0.63 eV, where 0.5 was allowed and predicting no change gives 1.03", "least_change_taken_as_resolved": "0.65 eV"}}, "failed": {"barrier for electrons": "an error in a change of 1.63 eV, against a bar of 0.50 and 1.60 for predicting no change"}}, "known_limit": "Against 12 measured cases on GaN and SiC, ten of this method's conduction edges were within about 0.8 eV, as often high as low. MgO's was about 3 eV too low, and that of an oxide of Al and Ti 1.5 eV too high. So a change in the barrier for electrons between insulators was no better than predicting none.", "caveats": ["By our own rule, a cell is partly crystallised if its cations' strongest Bragg peak is over half a perfect crystal's. Glassy ones have 0.15 to 0.4 of it, and some lie between.", "The hybrid's gaps of these glasses can miss those of real films by about 2 eV either way. Silica's is 9.9 eV against a measured 8.9 (Afanas'ev and Stesmans, 2000), and MgO's barriers on GaN are 2.3 eV for holes and 0.1 for electrons, against a measured 1.2 and 2.8 (Supardan and colleagues, 2019)."], "quench_ps": 14.4, "partly_crystallised": false, "density_g_cm3": 2.761, "optical_permittivity_zz": 2.678, "gap_ev": {"r2scan": 3.643, "hse06": 4.678, "dielectric_dependent_pbe0": 6.599, "dielectric_dependent_pbe0_with_vibrations": 6.393}, "cations": {"Al": {"anions_around": 4.0, "median_bond_angstrom": 1.766}, "Mg": {"anions_around": 4.528, "median_bond_angstrom": 2.019}}, "largest_force_left_ev_angstrom": 0.028, "structure_from_learned_potential": {"lattice_angstrom": [[11.729, 0.0, 0.0], [0.0, 11.729, 0.0], [0.0, 0.0, 11.729]], "sites_fractional": [["Al", 0.6668, 0.9713, 0.248], ["Al", 0.9891, 0.256, 0.8691], ["Mg", 0.8958, 0.7103, 0.8466], ["O", 0.2926, 0.714, 0.0303], ["O", 0.7872, 0.1635, 0.0904], ["Al", 0.8142, 0.2517, 0.7413], ["Mg", 0.4343, 0.1533, 0.8355], ["Al", 0.299, 0.9642, 0.8658], ["Mg", 0.1817, 0.3448, 0.6364], ["O", 0.3189, 0.8671, 0.3799], ["O", 0.1365, 0.6454, 0.7938], ["Al", 0.6426, 0.1953, 0.1208], ["O", 0.3411, 0.1228, 0.3028], ["O", 0.5323, 0.2012, 0.6889], ["O", 0.3811, 0.9175, 0.1529], ["O", 0.4679, 0.4157, 0.8109], ["O", 0.1767, 0.0011, 0.2146], ["O", 0.6043, 0.9496, 0.7239], ["Mg", 0.3701, 0.3226, 0.0883], ["Mg", 0.8602, 0.5109, 0.2557], ["Al", 0.2919, 0.8351, 0.6314], ["O", 0.7667, 0.3682, 0.6651], ["Mg", 0.6432, 0.5798, 0.161], ["O", 0.8471, 0.7898, 0.7032], ["O", 0.0038, 0.9, 0.373], ["Al", 0.4383, 0.2126, 0.5678], ["Mg", 0.1468, 0.7417, 0.9236], ["O", 0.956, 0.4713, 0.4311], ["O", 0.425, 0.0172, 0.9354], ["Mg", 0.2361, 0.0811, 0.6315], ["O", 0.1832, 0.9311, 0.616], ["Mg", 0.0293, 0.7361, 0.3438], ["O", 0.6603, 0.4984, 0.8082], ["Al", 0.2081, 0.6039, 0.6732], ["Mg", 0.0064, 0.6826, 0.109], ["Mg", 0.5898, 0.3697, 0.703], ["Mg", 0.2333, 0.8551, 0.1026], ["Mg", 0.0038, 0.3122, 0.3509], ["O", 0.1953, 0.3823, 0.8014], ["O", 0.905, 0.6821, 0.2462], ["Al", 0.6379, 0.0837, 0.6606], ["Al", 0.0478, 0.5695, 0.4952], ["O", 0.6328, 0.2119, 0.2675], ["O", 0.785, 0.803, 0.4512], ["Mg", 0.6659, 0.5383, 0.4723], ["Al", 0.8431, 0.7244, 0.5707], ["O", 0.1835, 0.9135, 0.9483], ["O", 0.1363, 0.6165, 0.3826], ["O", 0.5565, 0.9729, 0.3471], ["Mg", 0.1769, 0.1708, 0.2395], ["Mg", 0.8255, 0.976, 0.4601], ["Mg", 0.7895, 0.1236, 0.93], ["O", 0.1043, 0.791, 0.1925], ["Al", 0.3136, 0.9752, 0.2766], ["Mg", 0.0788, 0.5022, 0.8678], ["Al", 0.3932, 0.5229, 0.273], ["O", 0.9806, 0.7842, 0.9739], ["Al", 0.7836, 0.5129, 0.7295], ["O", 0.7089, 0.6081, 0.323], ["O", 0.7358, 0.1297, 0.7639], ["Mg", 0.8543, 0.4377, 0.9728], ["O", 0.7518, 0.7645, 0.9199], ["O", 0.3895, 0.0737, 0.5556], ["Al", 0.05, 0.9257, 0.2346], ["O", 0.5959, 0.0411, 0.1226], ["O", 0.9446, 0.0198, 0.5699], ["Mg", 0.7595, 0.8965, 0.7965], ["O", 0.4903, 0.6182, 0.2209], ["O", 0.3491, 0.5555, 0.6764], ["Al", 0.4974, 0.8434, 0.7226], ["Al", 0.3309, 0.3924, 0.8659], ["O", 0.3587, 0.2592, 0.9292], ["Mg", 0.2818, 0.7006, 0.4179], ["Al", 0.4883, 0.9554, 0.0547], ["O", 0.0146, 0.3734, 0.9571], ["O", 0.9976, 0.1901, 0.2268], ["O", 0.7129, 0.3839, 0.4128], ["Mg", 0.0544, 0.3162, 0.1085], ["O", 0.1734, 0.3179, 0.3418], ["O", 0.9049, 0.2386, 0.4751], ["O", 0.5462, 0.4879, 0.5855], ["O", 0.2637, 0.5432, 0.2035], ["Mg", 0.575, 0.3501, 0.3297], ["O", 0.9473, 0.9738, 0.1327], ["O", 0.5416, 0.8244, 0.0125], ["O", 0.4393, 0.8238, 0.5861], ["O", 0.3427, 0.3355, 0.5701], ["O", 0.9602, 0.2333, 0.7166], ["O", 0.4264, 0.3772, 0.2521], ["Mg", 0.5729, 0.4419, 0.9488], ["Mg", 0.7428, 0.1996, 0.406], ["O", 0.2278, 0.7149, 0.5757], ["O", 0.3709, 0.5444, 0.4221], ["Mg", 0.3314, 0.2882, 0.3735], ["Mg", 0.0139, 0.9717, 0.9606], ["Mg", 0.2108, 0.186, 0.9426], ["O", 0.5686, 0.2957, 0.0411], ["O", 0.4936, 0.2541, 0.4386], ["O", 0.7834, 0.5835, 0.5931], ["Mg", 0.1412, 0.4777, 0.2889], ["Mg", 0.8427, 0.3904, 0.5142], ["O", 0.6967, 0.0871, 0.5259], ["O", 0.1241, 0.4998, 0.602], ["O", 0.8456, 0.9742, 0.918], ["O", 0.7914, 0.0513, 0.303], ["O", 0.8342, 0.2827, 0.8867], ["Mg", 0.4488, 0.707, 0.0886], ["O", 0.2103, 0.2532, 0.0998], ["Mg", 0.4499, 0.9325, 0.4669], ["Mg", 0.5044, 0.1272, 0.3328], ["O", 0.2733, 0.0947, 0.7958], ["Al", 0.7788, 0.7411, 0.31], ["Al", 0.6116, 0.7211, 0.9275], ["O", 0.7311, 0.8414, 0.2048], ["O", 0.0486, 0.1376, 0.9308], ["Mg", 0.5055, 0.5701, 0.7438], ["O", 0.1334, 0.1966, 0.5776], ["O", 0.7747, 0.4936, 0.106], ["Al", 0.9892, 0.1606, 0.5781], ["O", 0.3508, 0.8584, 0.7734], ["Al", 0.3984, 0.4803, 0.5558], ["Al", 0.2464, 0.5735, 0.0597], ["Mg", 0.0457, 0.8908, 0.5394], ["O", 0.0009, 0.4292, 0.2149], ["O", 0.3315, 0.4702, 0.9951], ["Al", 0.884, 0.1017, 0.1887], ["O", 0.5674, 0.6019, 0.0067], ["O", 0.9847, 0.7067, 0.5207], ["O", 0.5511, 0.7225, 0.7888], ["O", 0.1051, 0.5869, 0.0157], ["O", 0.8957, 0.5389, 0.8267], ["Mg", 0.8273, 0.8591, 0.0435]]}, "structure_after_r2scan": {"lattice_angstrom": [[11.998, -0.026, 0.019], [-0.026, 11.569, 0.02], [0.019, 0.02, 11.59]], "sites_fractional": [["Al", 0.6656, 0.965, 0.251], ["Al", 0.9826, 0.2548, 0.8678], ["Mg", 0.8901, 0.715, 0.8447], ["O", 0.2854, 0.7206, 0.036], ["O", 0.7969, 0.1628, 0.0949], ["Al", 0.8171, 0.2481, 0.7335], ["Mg", 0.4759, 0.1839, 0.8866], ["Al", 0.3051, 0.9814, 0.8685], ["Mg", 0.1872, 0.3399, 0.6416], ["O", 0.3165, 0.8695, 0.3829], ["O", 0.1499, 0.641, 0.8022], ["Al", 0.6526, 0.1808, 0.1123], ["O", 0.3368, 0.1273, 0.3043], ["O", 0.5407, 0.2017, 0.686], ["O", 0.3784, 0.9288, 0.1544], ["O", 0.478, 0.4014, 0.8181], ["O", 0.176, 0.0028, 0.216], ["O", 0.6062, 0.9485, 0.724], ["Mg", 0.3246, 0.3524, 0.1078], ["Mg", 0.8466, 0.5035, 0.2409], ["Al", 0.2952, 0.8414, 0.6346], ["O", 0.7682, 0.3668, 0.6591], ["Mg", 0.6353, 0.5836, 0.156], ["O", 0.8462, 0.7944, 0.7], ["O", 0.0075, 0.8986, 0.376], ["Al", 0.4417, 0.2078, 0.5716], ["Mg", 0.1467, 0.7534, 0.9204], ["O", 0.9699, 0.4627, 0.4437], ["O", 0.4323, 0.0253, 0.9391], ["Mg", 0.2357, 0.0846, 0.6382], ["O", 0.1826, 0.9316, 0.6221], ["Mg", 0.027, 0.7323, 0.3446], ["O", 0.6627, 0.4971, 0.8005], ["Al", 0.2194, 0.6023, 0.68], ["Mg", 0.0036, 0.6933, 0.1051], ["Mg", 0.596, 0.3665, 0.697], ["Mg", 0.2332, 0.8655, 0.1028], ["Mg", 0.0049, 0.306, 0.3576], ["O", 0.2057, 0.3686, 0.812], ["O", 0.9039, 0.6764, 0.2425], ["Al", 0.6381, 0.0831, 0.6584], ["Al", 0.0562, 0.5668, 0.5031], ["O", 0.6235, 0.2193, 0.252], ["O", 0.7911, 0.7995, 0.4468], ["Mg", 0.6664, 0.5389, 0.4692], ["Al", 0.8474, 0.7237, 0.5687], ["O", 0.1876, 0.9228, 0.947], ["O", 0.1374, 0.616, 0.3835], ["O", 0.5539, 0.9747, 0.3457], ["Mg", 0.1724, 0.1739, 0.239], ["Mg", 0.8266, 0.9773, 0.4652], ["Mg", 0.7697, 0.134, 0.9291], ["O", 0.104, 0.7913, 0.1918], ["Al", 0.3094, 0.9792, 0.2792], ["Mg", 0.0926, 0.4981, 0.8751], ["Al", 0.3878, 0.5219, 0.276], ["O", 0.9807, 0.7914, 0.9658], ["Al", 0.7843, 0.5127, 0.7233], ["O", 0.7066, 0.6052, 0.3136], ["O", 0.7414, 0.1239, 0.7563], ["Mg", 0.8544, 0.441, 0.9625], ["O", 0.7497, 0.7685, 0.9214], ["O", 0.3847, 0.0716, 0.5591], ["Al", 0.0519, 0.9268, 0.2366], ["O", 0.6036, 0.0302, 0.1206], ["O", 0.9452, 0.0167, 0.5753], ["Mg", 0.7637, 0.9095, 0.7911], ["O", 0.4825, 0.6128, 0.2125], ["O", 0.3549, 0.5464, 0.6856], ["Al", 0.4968, 0.8469, 0.7244], ["Al", 0.3407, 0.3943, 0.8725], ["O", 0.3628, 0.2714, 0.9618], ["Mg", 0.2794, 0.7033, 0.4217], ["Al", 0.488, 0.9517, 0.057], ["O", 0.0083, 0.3762, 0.953], ["O", 0.9971, 0.1809, 0.2351], ["O", 0.7146, 0.3825, 0.4069], ["Mg", 0.0337, 0.3063, 0.1068], ["O", 0.1719, 0.3176, 0.343], ["O", 0.901, 0.2324, 0.4756], ["O", 0.5459, 0.4852, 0.5802], ["O", 0.2602, 0.5236, 0.2004], ["Mg", 0.5706, 0.3507, 0.3329], ["O", 0.9472, 0.9685, 0.1357], ["O", 0.5349, 0.8171, 0.0139], ["O", 0.439, 0.8238, 0.5873], ["O", 0.345, 0.3317, 0.5675], ["O", 0.9612, 0.2344, 0.7143], ["O", 0.4222, 0.3752, 0.2565], ["Mg", 0.5996, 0.4301, 0.9463], ["Mg", 0.738, 0.1973, 0.4031], ["O", 0.2357, 0.7149, 0.5825], ["O", 0.3686, 0.5481, 0.425], ["Mg", 0.3256, 0.2845, 0.3838], ["Mg", 0.0114, 0.9791, 0.9582], ["Mg", 0.2087, 0.2062, 0.9338], ["O", 0.6113, 0.2395, 0.9789], ["O", 0.4973, 0.2467, 0.4394], ["O", 0.7834, 0.5835, 0.5859], ["Mg", 0.1288, 0.4749, 0.2876], ["Mg", 0.8437, 0.3895, 0.5089], ["O", 0.6983, 0.0827, 0.5233], ["O", 0.1361, 0.4985, 0.609], ["O", 0.8421, 0.9854, 0.9195], ["O", 0.7861, 0.0491, 0.304], ["O", 0.8334, 0.2849, 0.8798], ["Mg", 0.4414, 0.688, 0.0684], ["O", 0.1884, 0.2637, 0.0992], ["Mg", 0.4484, 0.9349, 0.4671], ["Mg", 0.499, 0.1295, 0.3189], ["O", 0.2709, 0.111, 0.8014], ["Al", 0.7812, 0.7375, 0.3058], ["Al", 0.6128, 0.7227, 0.9254], ["O", 0.7314, 0.8376, 0.2022], ["O", 0.0492, 0.1438, 0.9344], ["Mg", 0.5091, 0.565, 0.7505], ["O", 0.1316, 0.1956, 0.575], ["O", 0.7543, 0.4796, 0.0923], ["Al", 0.9905, 0.159, 0.5783], ["O", 0.3548, 0.8705, 0.776], ["Al", 0.4003, 0.4789, 0.5573], ["Al", 0.2351, 0.5821, 0.0633], ["Mg", 0.0482, 0.8914, 0.5435], ["O", 0.9863, 0.4215, 0.2177], ["O", 0.3229, 0.4911, 0.987], ["Al", 0.8847, 0.0953, 0.1937], ["O", 0.5685, 0.5946, 0.9967], ["O", 0.9882, 0.7035, 0.5256], ["O", 0.5489, 0.7223, 0.7885], ["O", 0.0973, 0.5877, 0.0235], ["O", 0.8904, 0.5445, 0.8218], ["Mg", 0.8244, 0.8672, 0.0418]]}, "run_times": ["r²SCAN and HSE06 on the channel's crystal in our DFT code (4 atoms): 11 s on 16 vCPUs (Intel Xeon).", "melt, quench and vibrations of the glass with PET-MAD, 6 runs (132 atoms): 1,480 to 3,333 s each on 4 vCPUs (AMD EPYC, Intel Xeon).", "r²SCAN relaxation of the glass in our DFT code, 6 runs (132 atoms): 103 to 296 s each on 16 vCPUs (AMD EPYC).", "levels of the glass in our DFT code, once with HSE06 and twice with dielectric-dependent PBE0, 6 runs (132 atoms): 271 to 443 s each on 16 vCPUs (AMD EPYC).", "melt and quench of the insulator on the channel with PET-MAD, 10 runs (309 atoms): 927 to 2,450 s each on 16 vCPUs (AMD EPYC, Intel Xeon).", "r²SCAN relaxation of the stack in our DFT code, 10 runs (399 atoms): 358 to 1,023 s each on 16 vCPUs (AMD EPYC, Intel Xeon)."]}